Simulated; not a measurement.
{"formula": "Sr2SeS", "space_group": "R-3m", "property": "lattice thermal conductivity", "of": {"temperature_K": 300}, "method": {"name": "the phonons' Boltzmann equation with three-phonon, four-phonon and isotope scattering, and wave-like tunnelling between branches, on forces from r²SCAN+rVV10", "program": "The DFT code, phono3py 4.13 and FourPhonon 1.3, with our own scripts for the force constants", "known_error": "In our test of r²SCAN near 300 K on 44 crystals that are bonded in three dimensions, it lay typically 13% above single crystals' measured values and 50% above polycrystals', and one in ten was off by a factor of 2."}, "notes": ["Se and S are ordered here on sites with like surroundings, over which a real sample may mix them at random. The conductivity is the ordered model's. Scattering by disorder is left out, so the disordered alloy's may be several times lower, above all where it mixes unlike masses.", "The conductivity is a mean over directions, for the perfect lattice as it is at 0 K, whether or not that survives to this temperature.", "The force constants were fitted to the forces in 108 randomly displaced supercells, with Born charges found by perturbation theory with r²SCAN.", "The strongest bonds set the cubic forces' share, which says little of a loosely held atom.", "The carriers' medians are weighted by the heat that each mode carries, and that of the free path needn't be the product of the other two. These medians follow whichever modes still carry the heat, so more scattering can raise them.", "Branches are counted from the lowest at each wavevector.", "The phonons' mesh has 3,249 wavevectors, and a listed mode's share of the heat is that of all its equivalent wavevectors together. The modes nearest Γ also stand for the longer waves that the mesh misses, so their shares, and those of the lowest frequencies, depend on the mesh.", "Tunnelling between branches is in the conductivity, and is left out of the shares of the heat and of the medians.", "The grains' walls are taken to scatter every phonon. The values by axis within one grain include tunnelling.", "Wavevectors q are in the reciprocal axes of the conventional cell.", "The remaining notes are on the crystal's structure and ground state.", "The gap in r²SCAN+rVV10 is typically 20 to 30% too narrow, by our tests."], "values": {"conductivity_W_per_m_K": 8.4, "conductivity_by_axis_W_per_m_K": {"a": 8.3, "b": 8.3, "c": 8.5}, "isotopically_pure_conductivity_W_per_m_K": 8.5, "conductivity_in_100_nm_grains_W_per_m_K": 5.6, "conductivity_by_axis_within_one_100_nm_grain_W_per_m_K": {"a": 5.7, "b": 5.7, "c": 5.3}, "frequency_below_which_heat_is_carried_in_100_nm_grains_cm-1": {"50%": 78, "90%": 129}, "percent_of_heat_by_the_lowest_three_branches_in_100_nm_grains": 71, "lattice_thermal_diffusivity_mm2_per_s": 6.1, "isochoric_heat_capacity_MJ_per_m3_K": 1.38, "heat_carriers": {"median_free_path_nm": 36, "median_speed_km_per_s": 2.2, "median_lifetime_ps": 14, "percent_of_heat_capacity_that_carries_half_the_heat": 4.4}, "frequency_below_which_heat_is_carried_cm-1": {"50%": 68, "90%": 122}, "percent_of_heat_by_frequency_cm-1": {"0 to 20": 8, "20 to 40": 14, "40 to 60": 19, "60 to 80": 22, "80 to 100": 16, "100 to 120": 9, "120 to 140": 6, "over 140": 5}, "percent_of_heat_by_branch": {"1": 36, "2": 22, "3": 20, "4": 5, "5": 9, "6": 3, "7 to 12": 5}, "modes_that_carry_the_most_heat": [{"branch": 1, "at": "q = (1/19, 1/19, 0)", "equivalent_wavevectors": 6, "frequency_cm-1": 20, "speed_km_per_s": 2.4, "lifetime_ps": 380, "percent_of_heat": 2.5}, {"branch": 3, "at": "q = (0, 0, 1/3)", "equivalent_wavevectors": 2, "frequency_cm-1": 23, "speed_km_per_s": 4.5, "lifetime_ps": 170, "percent_of_heat": 2.0}, {"branch": 1, "at": "q = (0, 1/19, 1/3)", "equivalent_wavevectors": 6, "frequency_cm-1": 17, "speed_km_per_s": 2.6, "lifetime_ps": 200, "percent_of_heat": 1.8}, {"branch": 1, "at": "q = (1/19, 1/19, 2/3)", "equivalent_wavevectors": 12, "frequency_cm-1": 32, "speed_km_per_s": 2.3, "lifetime_ps": 150, "percent_of_heat": 1.5}, {"branch": 2, "at": "q = (1/19, 0, 1/3)", "equivalent_wavevectors": 6, "frequency_cm-1": 18, "speed_km_per_s": 2.7, "lifetime_ps": 130, "percent_of_heat": 1.2}, {"branch": 1, "at": "q = (1/19, 0, 1/3)", "equivalent_wavevectors": 6, "frequency_cm-1": 18, "speed_km_per_s": 2.5, "lifetime_ps": 140, "percent_of_heat": 1.2}, {"branch": 3, "at": "q = (1/19, 0, 0)", "equivalent_wavevectors": 6, "frequency_cm-1": 22, "speed_km_per_s": 4.9, "lifetime_ps": 32, "percent_of_heat": 1.1}, {"branch": 1, "at": "q = (2/19, 1/19, 1/3)", "equivalent_wavevectors": 12, "frequency_cm-1": 32, "speed_km_per_s": 2.3, "lifetime_ps": 85, "percent_of_heat": 0.9}], "heat_capacity_weighted_anharmonic_linewidth_percent_of_frequency": 0.92, "cubic_forces_at_classical_thermal_displacements_percent_of_harmonic": 17, "four_phonon_percent_of_heat_carrying_phonons_scattering": 10, "tunnelling_percent_of_conductivity": 1}, "structure": {"cell": {"a": 4.332, "c": 21.243}, "sites": [["Sr", "6c", 0, 0, 0.2473], ["Se", "3a", 0, 0, 0], ["S", "3b", 0, 0, 0.5]], "relaxed_in": "r²SCAN+rVV10", "starting_structure": "a calculated one from the Materials Project"}, "ground_state": {"method": "r²SCAN+rVV10", "program": "dft", "energy_above_hull_meV_per_atom": 6, "magnetic_order": "none"}, "notes_on_the_results": {"notes": ["The conductivity would be 14% higher without four-phonon scattering, and 3% lower in the relaxation-time approximation.", "Our own correction for the longest sound waves, which phono3py's mesh samples poorly, gives 5% of the conductivity.", "By the fitted force constants, the lowest optical mode at Γ is 106 cm⁻¹, moving the atoms mostly perpendicular to c, with 100% of its kinetic energy on Sr; and the lowest mode of the waves that double the cell, at q = (0, 0, 3/2), is 65 cm⁻¹, moving the atoms mostly perpendicular to c, with 58% of its kinetic energy on Sr and 42% on Se. A mode can be low because its atoms are heavy, so these shares needn't show which atom is held most loosely.", "A separate calculation of its harmonic spectrum, by frozen waves, found no imaginary mode at its own wavevectors."]}, "run_times": {"this_property": ["Drawing of randomly displaced supercells: 1 s on 4 vCPUs (AMD EPYC).", "r²SCAN+rVV10 single point, 94 runs: from 6 s (16 atoms, 2×2×2 k-mesh) to 70 s (32 atoms, 18 k-points) on 4 vCPUs, summing to 31 min.", "r²SCAN+rVV10 single point, 18 runs: from 6 s (32 atoms, 2×2×2 k-mesh) to 13 s (28 atoms, 12 k-points) on 16 vCPUs (AMD EPYC), summing to 2.9 min.", "r²SCAN DFPT permittivity and Born charges with their ground state (4 atoms, 108 k-points, further k-points of its own for the field's response): 9 s on 4 vCPUs (Intel Xeon 6975P-C).", "phono3py and FourPhonon, phonon Boltzmann transport with three-phonon scattering and randomly sampled four-phonon processes, after a fit of force constants to given forces (4 atoms, 3,249 three-phonon q-points): 2.6 min on 16 vCPUs (AMD EPYC).", "Together these used 3.5 vCPU-hours."]}}